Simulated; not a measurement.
{"material": "amorphous Ge₄₀Te₃₆Se₂₄", "nominal_atomic_percent": {"Ge": 40.0, "Se": 24.0, "Te": 36.0}, "how_its_cells_were_made": "A learned potential (a NEP) cooled 6 melts of about 100 atoms (starting temperature 1200 K) at 0.7 K/ps, under 0.3 GPa, and another, PET-MAD, annealed them. VASP, in r²SCAN+rVV10 without spin, then relaxed each glass's atoms and volume at 0 K. The melts were cooled under a load, which was chosen to bring six trial glasses near their measured densities. So fast a quench leaves more disorder than a real glass has, and the composition may really crystallise or unmix.", "cell": "Number 1 of 6. One cell's values scatter about the glass's.", "atoms_in_the_cell": {"Ge": 40, "Se": 24, "Te": 36}, "structure": {"method": "A learned potential's quench, last relaxed in r²SCAN+rVV10 by our DFT code.", "cubic_cell_side_angstrom": 14.481, "positions_angstrom": {"Ge": [[2.03, 4.41, 10.77], [2.47, 11.93, 7.17], [3.38, 13.93, 3.37], [1.41, 9.83, 12.0], [7.55, 12.44, 12.98], [8.69, 7.99, 10.08], [11.01, 9.05, 7.12], [7.34, 14.21, 11.08], [14.0, 6.87, 6.64], [6.88, 2.53, 6.97], [9.48, 2.04, 4.15], [6.6, 0.07, 2.02], [3.6, 1.3, 11.82], [10.21, 8.63, 2.62], [5.42, 11.32, 5.44], [5.97, 0.64, 5.62], [11.27, 2.99, 11.49], [13.01, 11.34, 2.61], [2.33, 6.31, 4.17], [0.12, 0.65, 1.86], [10.52, 1.05, 6.25], [1.45, 4.69, 0.68], [5.6, 9.63, 11.13], [4.37, 6.56, 0.89], [0.36, 2.79, 9.6], [0.67, 9.15, 0.94], [0.93, 0.56, 6.07], [13.55, 7.78, 3.36], [9.33, 1.23, 14.26], [1.78, 5.85, 12.89], [6.35, 8.44, 7.31], [14.44, 12.57, 13.7], [6.84, 8.05, 3.07], [13.14, 3.94, 4.96], [8.02, 8.66, 14.0], [8.91, 5.18, 12.45], [8.95, 10.38, 10.12], [11.46, 5.61, 9.31], [9.77, 5.19, 2.3], [1.78, 13.72, 9.4]], "Se": [[11.53, 10.04, 4.06], [1.71, 13.05, 4.9], [5.2, 13.22, 6.89], [13.13, 4.43, 10.91], [4.4, 1.49, 4.02], [6.6, 7.42, 11.06], [4.23, 3.47, 10.96], [2.33, 14.14, 1.26], [0.3, 5.52, 2.69], [7.38, 10.0, 5.59], [6.76, 6.57, 0.91], [0.79, 10.75, 2.89], [0.89, 8.25, 5.26], [9.29, 3.75, 10.42], [3.87, 6.98, 13.09], [2.22, 10.61, 14.05], [9.06, 7.09, 4.04], [12.15, 6.51, 5.19], [3.64, 9.97, 6.2], [3.68, 4.36, 1.48], [6.72, 11.16, 9.67], [8.32, 9.87, 1.78], [11.47, 3.33, 3.19], [10.48, 11.08, 8.53]], "Te": [[14.48, 7.66, 12.32], [8.64, 0.9, 8.1], [12.26, 14.42, 13.81], [2.65, 1.38, 7.81], [3.22, 9.65, 10.1], [0.75, 2.19, 4.0], [8.05, 2.46, 1.83], [2.42, 6.28, 8.9], [12.7, 10.61, 0.16], [7.02, 1.87, 12.75], [5.83, 10.37, 13.66], [10.69, 7.14, 11.51], [10.98, 13.01, 5.72], [5.19, 4.5, 7.84], [5.37, 6.37, 5.75], [9.73, 11.02, 12.5], [4.76, 13.9, 10.46], [3.36, 8.31, 2.51], [11.46, 7.02, 1.04], [13.84, 13.69, 7.88], [8.6, 13.15, 0.79], [4.75, 1.0, 14.21], [8.93, 7.21, 7.65], [11.55, 0.42, 11.17], [13.02, 7.96, 8.79], [4.99, 11.94, 2.92], [14.08, 11.54, 11.19], [7.93, 13.96, 4.3], [10.84, 3.87, 13.89], [8.13, 3.96, 5.26], [0.99, 0.87, 11.54], [12.33, 2.57, 7.23], [14.34, 11.1, 7.02], [12.4, 13.81, 3.37], [0.97, 4.73, 7.04], [14.47, 2.67, 0.07]]}}, "density": {"method": "The volume that VASP's r²SCAN+rVV10 gave after the learned potential's quench.", "known_error": "It was about 4% under the measured density in 32 chalcogenide glasses and films.", "g_per_cm3": 5.14}, "thermal_conductivity": {"method": "Calculated by the harmonic theory of Allen and Feldman, in r²SCAN+rVV10 without spin, by our plane-wave PAW DFT code. That relaxed the cell's atoms again at its volume, to 0.003 eV/Å, and found its force constants by perturbation theory, at 300 eV and Γ. They were interpolated to 4×4×4 wavevectors, with the long-ranged forces of the Born charges. A mode's diffusivity sums its couplings to the others by the heat flux, and we gave that sum's delta function a Gaussian's standard deviation of 0.34 meV, which is four spacings of the lower half of the modes. The modes have Bose–Einstein statistics, and the structure is frozen at every temperature. Anharmonicity, the long free paths of sound waves, any electrons' heat and a film's interfaces are left out.", "known_error": "It usually reads low, and it failed its check on changes. For about 35 chalcogenide glasses and films at room temperature, it gave a median of about 0.75 of the measured value, and 0.6 to 1.15 for eight in ten. Most bulk selenides read about 0.7, as did Ge₂Sb₂Te₅, the best-measured film, while one laboratory's films and two Te-rich glasses mostly read high. It followed the changes among bulk Ge–Ga–Se glasses, but among like tellurides it did worse than assuming none. Other temperatures are unchecked, and many such glasses soften or crystallise below 600 K.", "at_300_k_w_per_m_k": 0.154, "along_x_y_and_z_at_300_k_w_per_m_k": [0.158, 0.152, 0.153], "by_temperature_w_per_m_k": {"100 K": 0.143, "150 K": 0.15, "200 K": 0.152, "250 K": 0.154, "300 K": 0.154, "400 K": 0.155, "500 K": 0.155, "600 K": 0.156}}, "dielectric_response": {"method": "Perturbation theory in r²SCAN+rVV10 by our DFT code, on one shifted k-point, with the ions' part from the harmonic modes at Γ. One soft mode can dominate that part in a cell.", "known_error": "These weren't checked against measurements, and defect levels in a quenched cell's gap can inflate them. In 99 chalcogenide cells the electronic constant was a median 6% above that of a method in VASP, and the static one 9%. In this cell, the program warned that the k-points may be too few for this response.", "electronic_dielectric_constant": 13.7, "static_dielectric_constant": 28.3, "mean_born_charges_e": {"Ge": 2.3, "Se": -2.02, "Te": -1.21}}, "run_times": ["r²SCAN+rVV10 relaxation, perturbation theory with a field and Allen–Feldman sums in our DFT code (100 atoms): 1,174 s on 16 vCPUs (AMD EPYC)."]}